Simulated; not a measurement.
{"formula": "SnPO3F", "space_group": "P2_1/c", "property": "surface energy and band edges", "of": {"face": "(1 0 -2)", "termination": "F (out of OF), with O (out of OF) at 1.02 Å and O at 1.12 Å beneath it as cut"}, "method": {"name": "r²SCAN+rVV10 on a slab, with HSE06 for the band edges that are marked so", "program": "dft", "known_error": "In our tests on ten faces, ionisation energies were on average 0.4 eV off in HSE06 and 0.8 in r²SCAN, and up to 1.1 and 1.7 too low (MgO), and seven faces' affinities 0.3 and 0.4 eV off on average, and up to 0.9 and 1.2; the surface energy is untested."}, "notes": ["Layers, chains or molecules can stay where the learned potential left them, with forces under the limit, so the outer atoms' moves are unsure.", "The cut isn't flat, but goes round some atoms.", "The cut breaks 3.1 Sn–O (2.20 Å) bonds per nm², for the two new faces together.", "The slab is bare and stoichiometric. A learned potential (PET-OMat) chose its cut and starting positions, from which r²SCAN+rVV10 relaxed it, with its middle held. A reconstruction may have been missed.", "The values leave out spin–orbit coupling.", "The remaining notes are on the crystal's structure and ground state.", "The gap in r²SCAN+rVV10 is typically 20 to 30% too narrow, by our tests."], "structure": {"cell": {"a": 4.623, "b": 12.443, "c": 6.099, "beta": 98.1}, "sites": [["Sn", "4e", 0.0289, 0.1249, 0.2655], ["P", "4e", 0.4029, 0.6483, 0.8419], ["O", "4e", 0.2132, 0.7302, 0.7071], ["O", "4e", 0.2401, 0.5752, 0.9829], ["O", "4e", 0.3138, 0.1948, 0.5387], ["F", "4e", 0.4998, 0.5718, 0.6614]], "relaxed_in": "r²SCAN+rVV10", "starting_structure": "a calculated one from the Materials Project", "slab": {"atoms": 144, "thickness_A": 16.2, "surface_cell": {"a": 10.33, "b": 12.44, "gamma": 90.0}}}, "values": {"surface_energy_J_per_m2": 0.37, "ionisation_energy_eV": 6.97, "electron_affinity_eV": 3.29, "ionisation_energy_hse06_eV": 7.41, "electron_affinity_hse06_eV": 2.96, "gap_at_face_eV": 3.68, "tensile_surface_stress_averaged_over_directions_N_per_m": 0.4, "outer_atoms_move_out_from_slab_middle_A": {"F": 0.02}}, "ground_state": {"method": "r²SCAN+rVV10", "program": "dft", "energy_above_hull_meV_per_atom": 0, "magnetic_order": "none"}, "run_times": {"this_property": ["The learned potential PET-OMat, first guess at the structure, which DFT may not use (24 atoms): 13 s on 4 vCPUs (AMD EPYC).", "The learned potential PET-OMat, screening and relaxations of candidate slabs, 4 runs: from 3.7 min (at most 128 atoms, 1 face) to 20 min (at most 128 atoms, 14 faces) on 16 vCPUs, summing to 36 min.", "r²SCAN+rVV10 relaxation in a fixed cell, 6 runs (cell with vacuum): from 12 s (24 atoms, 12 k-points, 5 steps) to 5.7 min (144 atoms, 4 k-points, 8 steps) on 16 vCPUs, summing to 13 min.", "r²SCAN+rVV10 single point, 9 runs: from 10 s (24 atoms, 20 k-points, cell with vacuum) to 85 s (144 atoms, 4 k-points, cell with vacuum) on 16 vCPUs (AMD EPYC), summing to 5.6 min.", "r²SCAN+rVV10 single point, 3 runs (24 atoms): from 15 s (6 k-points, cell with vacuum) to 18 s (40 k-points) on 4 vCPUs (AMD EPYC), summing to 49 s.", "r²SCAN+rVV10 single point with band energies, 3 runs (cell with vacuum): from 45 s (48 atoms, 20 k-points, bands at 29 k-points) to 2.3 min (144 atoms, 6 k-points, bands at 17 k-points) on 16 vCPUs (AMD EPYC), summing to 5.3 min.", "r²SCAN+rVV10 single point with band energies, 2 runs (24 atoms, bands at 1 k-point): 14 s (20 k-points) and 16 s (18 k-points) on 4 vCPUs (AMD EPYC).", "HSE06 single point with band energies (24 atoms, 18 k-points, bands at 1 k-point): 22 s on 16 vCPUs (AMD EPYC).", "HSE06 single point, 2 runs (cell with vacuum): 91 s (24 atoms, 6 k-points) and 32 min (96 atoms, 2 k-points) on 16 vCPUs (AMD EPYC).", "HSE06 single point (96 atoms, 2 k-points, cell with vacuum): 33 min on 32 vCPUs (AMD EPYC).", "Together these used 43 vCPU-hours.", "These runs were for 3 cuts of its faces together."]}}